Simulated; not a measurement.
{"material": "amorphous Sb₄₁Se₅₉", "family": "infrared chalcogenide glasses", "design": {"base": "Se", "second": "Sb", "second_percent": 41, "third": null, "third_percent": 0, "fourth": null, "fourth_percent": 0}, "nominal_atomic_percent": {"Sb": 41.0, "Se": 59.0}, "method": "One cell of this glass, which learned potentials quenched from the melt and DFT then relaxed. One cell's values scatter about the glass's. The melts were cooled under a load, which was chosen to bring six trial glasses near their measured densities. So fast a quench leaves more disorder than a real glass has, and the composition may really crystallise or unmix. VASP then calculated the cells in r²SCAN+rVV10 at one k-point, without spin. A cell counts as relaxed if no force is over 0.15 eV/Å. A learned potential proposes how the ions follow a strain or a field, and directions in which it slides are pinned. That can leave one cell's modulus a fifth too high. The moduli are Voigt's averages, an upper bound. Neighbours are counted within 0.4 Å of the sum of their covalent radii but not across four-membered rings, and their means are over the atoms. The mean bond length averages each kind of bond's median. The formation energy is from the elements' crystals and molecules, whose runs had their own cutoff and k-meshes, with no correction. The electrons' responses are plain r²SCAN's. The spectrum is of independent electrons on a finer mesh, with the empty bands raised by HSE06's shift. Tauc's line is fitted where α is 100,000 to 400,000 per cm. The index is at 1550 nm, from that spectrum alone. The index leaves out the defects' absorption, below the Tauc gap or under 0.25 eV in r²SCAN. A nearly gapless cell's index can be a fifth from the others'.", "check_against_measurements": {"summary": "Against measurements on chalcogenide films and glasses, this method's mean error, and its root-mean-square error in a change, were: density 3% low and 4% (32 cases, and 1 with no value); Young's modulus 14% low and 20% (32 cases); index 7% high and 11% (18 cases); dielectric constant κ 4% high and 24% (8 cases, and 2 with no value); Tauc gap 22% low and 29% (27 cases). Over amorphous materials of all sorts, they were 1% high and 2% for 50 bond lengths, and 1% high and 13% for 53 coordination numbers. Between like materials the Tauc gap did no better than predicting no change. There were too few cases to judge dielectric constant κ. No formation energy or thermal conductivity was compared.", "properties": {"density": {"bar": "met", "least_change_taken_as_resolved": "10%"}, "Young's modulus": {"bar": "missed, with an error in a change of 20%, against a bar of 13% and 44% for predicting no change", "least_change_taken_as_resolved": "22%"}, "refractive index": {"bar": "missed, with an error in a change of 11%, against a bar of 3.5% and 22% for predicting no change", "least_change_taken_as_resolved": "13%"}, "mean bond length": {"bar": "missed, with an error in a change of 2.7% among films, against a bar of 2% and 22% for predicting no change", "least_change_taken_as_resolved": "4%"}, "mean coordination number": {"bar": "missed, with an error in a change of 13% (15% among films), against a bar of 10% and 69% for predicting no change", "least_change_taken_as_resolved": "17%"}}, "failed": {"Tauc gap, between like materials": "an error in a change of 29%, against a bar of 9% and 24% for predicting no change"}}, "atoms_in_the_cell": {"Sb": 40, "Se": 58}, "density_g_per_cm3": 5.139, "youngs_modulus_gpa": 17.476, "mean_coordination": 2.449, "mean_bond_length_angstrom": 2.636, "formation_energy_ev_per_atom": -0.184, "static_dielectric_constant": 27.44, "refractive_index": 3.249, "tauc_gap_ev": 1.384, "bulk_modulus_gpa": 14.15, "shear_modulus_gpa": 6.752, "electronic_dielectric_constant": 10.008, "hse06_gap_between_levels_at_gamma_ev": 1.276, "failures": [], "structure_from_the_learned_potential": {"cubic_cell_side_angstrom": 14.387, "positions_angstrom": {"Sb": [[8.013, 13.887, 10.499], [5.623, 7.831, 3.333], [13.548, 8.564, 6.514], [2.294, 12.511, 14.058], [4.127, 5.128, 5.446], [11.491, 2.516, 11.92], [2.926, 4.254, 1.583], [6.641, 1.133, 3.585], [9.509, 3.619, 1.325], [1.615, 0.441, 3.401], [10.024, 9.073, 11.002], [14.368, 3.174, 9.742], [13.179, 11.164, 12.361], [2.795, 1.947, 7.335], [7.672, 11.673, 2.275], [8.653, 6.622, 13.375], [13.363, 11.927, 2.475], [13.454, 13.101, 6.086], [11.199, 11.868, 8.796], [2.411, 6.736, 12.775], [4.539, 12.849, 5.781], [7.122, 10.261, 7.899], [5.635, 4.252, 12.476], [4.157, 14.161, 10.856], [3.152, 8.993, 7.061], [0.624, 5.08, 6.059], [13.437, 3.245, 1.088], [1.138, 8.858, 1.418], [9.538, 8.291, 2.518], [12.919, 6.258, 11.895], [12.721, 6.366, 3.087], [6.328, 7.121, 10.105], [5.027, 0.963, 0.407], [10.279, 14.066, 3.981], [4.313, 10.366, 10.808], [8.817, 2.057, 7.715], [0.427, 0.045, 12.028], [5.628, 9.828, 13.92], [7.706, 5.09, 5.586], [11.169, 4.242, 6.07]], "Se": [[5.381, 3.419, 1.419], [2.81, 5.268, 7.662], [5.906, 14.284, 8.955], [4.589, 13.894, 3.276], [8.173, 9.811, 4.108], [0.82, 6.442, 10.717], [8.128, 10.272, 0.008], [2.592, 3.377, 4.224], [7.852, 13.592, 4.87], [6.05, 6.877, 13.094], [9.883, 9.525, 8.401], [6.531, 7.784, 7.43], [12.995, 9.594, 1.393], [11.061, 12.144, 5.535], [8.899, 4.735, 7.894], [10.153, 12.505, 1.875], [9.077, 13.229, 8.208], [11.35, 1.839, 7.155], [3.702, 10.542, 4.925], [3.004, 4.189, 12.878], [1.729, 10.031, 13.463], [2.649, 1.742, 9.981], [12.978, 0.926, 10.252], [0.392, 6.674, 0.16], [13.299, 6.166, 7.735], [3.761, 7.939, 10.109], [10.759, 7.193, 4.608], [11.905, 4.37, 10.037], [12.544, 8.569, 10.575], [2.238, 13.822, 6.617], [13.872, 3.359, 12.871], [10.889, 12.173, 11.346], [12.991, 3.943, 4.032], [0.872, 9.789, 8.037], [4.249, 11.061, 8.259], [5.853, 3.383, 6.233], [9.232, 3.287, 4.475], [8.895, 4.012, 13.142], [6.96, 10.42, 10.55], [11.236, 5.589, 0.969], [7.612, 6.565, 2.11], [1.123, 1.422, 1.041], [5.645, 4.62, 9.896], [5.756, 1.329, 12.252], [0.176, 2.328, 7.217], [0.057, 11.111, 4.752], [7.492, 0.553, 1.115], [0.46, 12.21, 10.632], [0.885, 7.595, 4.819], [13.254, 13.381, 13.845], [3.63, 6.748, 1.931], [9.342, 6.539, 10.814], [13.445, 0.444, 4.116], [11.318, 1.72, 0.98], [1.718, 12.176, 2.24], [4.91, 12.42, 13.915], [8.922, 1.976, 10.322], [4.859, 9.949, 2.004]]}}, "structure_relaxed_by_dft": {"cubic_cell_side_angstrom": 14.508, "positions_angstrom": {"Sb": [[8.606, 13.988, 10.187], [5.964, 7.837, 3.475], [13.41, 8.555, 6.733], [2.279, 12.383, 14.182], [3.817, 6.225, 5.56], [11.516, 2.427, 11.894], [3.054, 4.03, 1.78], [6.629, 1.115, 3.845], [9.916, 3.699, 1.433], [1.706, 0.506, 3.465], [9.859, 9.008, 11.139], [0.097, 3.068, 9.591], [13.498, 11.131, 12.153], [2.886, 1.868, 7.39], [7.621, 11.664, 2.185], [8.569, 6.448, 13.457], [13.739, 11.908, 2.681], [13.529, 13.335, 6.08], [11.302, 11.524, 8.705], [2.327, 6.532, 12.755], [4.698, 13.022, 5.742], [6.431, 10.73, 8.106], [5.486, 4.1, 12.281], [5.029, 0.222, 11.115], [2.882, 8.78, 7.976], [1.04, 5.358, 5.891], [13.807, 3.086, 0.99], [1.27, 8.882, 1.339], [9.653, 8.395, 2.301], [12.871, 6.111, 12.108], [12.957, 6.524, 2.961], [5.853, 7.613, 10.523], [5.501, 0.908, 0.369], [10.317, 13.969, 3.668], [4.319, 11.814, 11.109], [9.083, 2.247, 7.43], [0.441, 0.021, 11.942], [5.492, 9.641, 14.155], [7.667, 5.344, 5.676], [11.338, 4.823, 6.107]], "Se": [[5.541, 3.294, 1.534], [2.577, 5.925, 7.994], [6.389, 0.065, 8.913], [4.685, 13.911, 3.202], [8.21, 9.773, 4.008], [0.611, 6.326, 10.825], [8.017, 10.132, 0.016], [2.44, 2.916, 4.169], [8.027, 13.562, 4.829], [5.943, 6.309, 13.593], [9.493, 9.595, 8.619], [6.096, 8.105, 7.939], [13.274, 9.646, 1.414], [11.428, 12.073, 5.06], [8.601, 4.723, 8.041], [10.129, 12.28, 1.683], [9.696, 13.386, 7.89], [11.667, 2.426, 7.115], [4.356, 10.584, 5.353], [2.965, 3.998, 12.997], [1.824, 9.925, 13.479], [2.371, 1.713, 9.978], [13.069, 0.894, 10.226], [0.514, 6.617, 0.159], [13.188, 6.067, 7.678], [3.346, 8.571, 10.522], [11.053, 7.601, 4.392], [11.752, 4.478, 10.328], [12.296, 8.324, 10.63], [2.276, 14.007, 6.438], [13.973, 3.342, 12.914], [11.172, 12.116, 11.224], [12.993, 4.203, 4.145], [0.437, 9.472, 8.612], [3.932, 11.554, 8.482], [5.368, 4.15, 5.601], [8.899, 3.318, 4.664], [8.96, 3.878, 13.46], [6.781, 10.99, 10.748], [11.484, 5.725, 0.864], [7.856, 6.504, 2.139], [1.108, 1.184, 0.923], [5.329, 5.114, 9.924], [7.044, 0.544, 12.758], [0.369, 2.444, 7.041], [0.338, 11.34, 5.018], [7.79, 0.695, 1.525], [0.642, 12.353, 10.502], [0.693, 7.86, 4.973], [13.526, 13.219, 13.768], [3.74, 6.464, 2.459], [8.823, 6.605, 10.842], [13.612, 0.526, 4.122], [11.594, 1.698, 0.974], [1.883, 11.93, 2.187], [4.976, 12.208, 14.165], [9.242, 2.017, 10.178], [4.864, 9.823, 2.15]]}}, "run_times": ["melt and quench on a learned NEP in LAMMPS, and an anneal on PET-MAD-S 1.6, 6 runs (98 to 102 atoms): 839 to 1,061 s each on 4 vCPUs (AMD EPYC).", "r²SCAN+rVV10 relaxation in VASP, 5 runs (98 to 102 atoms): 662 to 2,339 s each on 16 vCPUs (AMD EPYC).", "r²SCAN response to a field in VASP, 3 runs (98 to 102 atoms): 896 to 1,610 s each on 16 vCPUs (AMD EPYC, Intel Xeon).", "r²SCAN+rVV10 force constants in VASP, 3 runs (98 to 102 atoms): 415 to 604 s each on 16 vCPUs (AMD EPYC).", "r²SCAN+rVV10 elastic constants in VASP, 4 runs (98 to 102 atoms): 655 to 1,092 s each on 16 vCPUs (AMD EPYC, Intel Xeon).", "HSE06 levels in VASP, 3 runs (98 to 102 atoms): 147 to 196 s each on 16 vCPUs (AMD EPYC, Intel Xeon).", "r²SCAN optical spectrum in VASP, 3 runs (98 to 102 atoms): 347 to 614 s each on 16 vCPUs (AMD EPYC, Intel Xeon).", "r²SCAN+rVV10 elastic constants in VASP, with no result: 1,544 s on 16 vCPUs (AMD EPYC)."]}